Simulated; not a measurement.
{"formula": "CuCoTeO6", "space_group": "Pc", "property": "band gap and magnetic moments under pressure", "method": {"name": "r²SCAN+U (U = 2.3 eV on Co), from cells of slightly less and more volume with the shape and atoms relaxed, at 0 K", "program": "dft", "known_error": "In our tests of r²SCAN on nine mostly stiff crystals without moments, the gap's dE/d ln V was on average 1.0 eV from the measured one and its dE/dP 7 meV per GPa, though a soft crystal's error per GPa can be many times that, and those tests say nothing of a magnet's slopes."}, "notes": ["The slopes leave out spin–orbit coupling, which can change them.", "The remaining notes are on the crystal's structure and ground state.", "r²SCAN binds monovalent Cu in oxides too weakly against divalent Cu and the metal, by about 0.1 eV for each Cu atom in our test against measurement. So it makes Cu₂O unstable against CuO and Cu, though the real one is stable.", "r²SCAN+U can choose the wrong magnetic order, or give one to a crystal that really has none."], "caution": "The crystal's structure or ground state is in some doubt; see the notes after the results.", "structure": {"cell": {"a": 4.482, "b": 4.497, "c": 9.972, "beta": 116.64}, "sites": [["Cu", "2a", 0, 0.2505, 0], ["Co", "2a", 0.3322, 0.2498, 0.3323], ["Te", "2a", 0.6652, 0.2497, 0.6666], ["O", "2a", 0.0248, 0.0517, 0.8301], ["O", "2a", 0.3016, 0.4367, 0.4981], ["O", "2a", 0.3643, 0.0587, 0.1689], ["O", "2a", 0.6264, 0.4419, 0.8304], ["O", "2a", 0.6879, 0.0583, 0.4984], ["O", "2a", 0.97, 0.442, 0.169]], "relaxed_in": "r²SCAN+U (U = 2.3 eV on Co)", "starting_structure": "a calculated one from the Alexandria database"}, "values": {"gap_slope_with_pressure_meV_per_GPa": 19.0, "gap_slope_with_log_volume_eV": -3.76, "least_direct_gap_slope_with_log_volume_eV": -3.48, "log_moment_slope_with_log_volume": 1.31, "hydrostatic_bulk_modulus_GPa": 197}, "ground_state": {"method": "r²SCAN+U", "program": "dft", "energy_above_hull_meV_per_atom": 11, "band_gap_eV": 0.81, "band_gap_with_spin_orbit_eV": 0.8, "magnetic_order": "antiferromagnetic"}, "notes_on_the_results": {"notes": ["With 2% less and more volume (steps of 0.02 in ln V), and the shape and atoms relaxed, in the same magnetic order, the pressure changes by +4.13 and −3.75 GPa, which is a bulk modulus of 197 GPa. Each 1% of volume changes a by 0.42%, b by 0.37% and c by 0.26%, and the angles too.", "The r²SCAN+U gap changes by +76 meV when squeezed and by −74 meV when stretched, so dE/d ln V is −3.76 eV and dE/dP is 19.0 meV per GPa.", "The least direct gap changes by +71 meV when squeezed and by −69 meV when stretched, so its dE/d ln V is −3.48 eV and its dE/dP is 17.7 meV per GPa.", "The integral of the spin density's size, which is 0.30 μB per atom, changes by −2.84% when squeezed and by +2.39% when stretched, so d ln m/d ln V is 1.31.", "The remaining notes are on the crystal's structure and ground state.", "The crystal's structure is within 0.1 Å of space group P4_2nm.", "The crystal's relaxation began in space group P4_2nm with 18 atoms in the primitive cell, and didn't keep that symmetry.", "A non-collinear magnetic order, of which none was calculated, is likely to be lower.", "Against the structure on which the magnetic orders were first compared, the lowest one's relaxation strains the crystal by up to 1.1% and shifts atoms by up to 0.11 Å.", "The crystal has moments on Cu, which has no U, and in our tests on such compounds the gap in r²SCAN+U was typically a third of HSE06's."]}, "run_times": {"this_property": ["r²SCAN+U relaxation in a fixed cell, 7 runs (36 atoms, 108 k-points, spin-polarised): from 83 s (2 steps) to 3.2 min (5 steps) on 16 vCPUs (AMD EPYC), summing to 16 min.", "r²SCAN+U single point with band energies, 3 runs (36 atoms, 108 k-points, bands at 48 k-points, spin-polarised): 76 to 85 s each on 16 vCPUs (AMD EPYC), summing to 4.1 min.", "Together these used 5.2 vCPU-hours."]}}